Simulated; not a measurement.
{"material": "amorphous SiO₂/largely crystalline HfO₂ with an oxide layer of 50% Be and 50% Nb", "family": "dipole layers between amorphous silica and largely crystalline hafnia", "design": {"dopant": "Nb", "codopant": "Be", "share": 50}, "added_cations_1e14_per_cm2": {"Be": 3.63, "Nb": 3.63}, "method": "Learned potentials made this structure. NEP89 quenched the two films, and PET-MAD relaxed them, and then, with every mass set to 25 u, melted the middle of the stack at 5000 K, held it at 3200 K for 4.5 ps, cooled it to 1400 K in 9 ps and then to 100 K, and relaxed it. r²SCAN at 500 eV (PAW, Γ point, dipole correction) then relaxed it for up to 12 steps, towards 0.12 eV/Å. Atoms tagged 0 stayed where the potentials put them, and those tagged 2 moved as one body. The undoped stacks' and crystalline oxides' values were calculated beforehand in the DFT code, with the same PAW files. A threshold shift is the vacuum step of a blank, which is the same stack with a layer of HfO₂, less this stack's.", "check_against_measurements": "This method missed its check: for six elements, differences between mean shifts were 0.32 V off, where 0.25 was allowed and predicting no change gives 0.44. That supports a large change's direction, and not its size. The other quantities are unchecked. No measured shift was compared for Be. No measured shift was compared for Nb.", "limits": "There is no silicon channel, gate metal or fixed charge, and the layer was put at the interface by hand. The potentials have no explicit long-range electrostatics. PET-MAD's energies favour large dipoles more than r²SCAN's do, so it probably exaggerates differences between layers. The slab's free faces can set its gap. The melt's height is fixed by an assumed volume for each oxide, which the added thickness mostly repeats.", "note": "This is one small glass. Its step scatters from glass to glass by 0.6 to 1.2 V, depending on the layer, so only the mean of many is a prediction. A state's shares are as the DFT code divides it among the atoms, and another division would give other shares.", "zero_of_the_shifts": "The blank only adds HfO₂ to HfO₂, which should shift nothing, yet its vacuum step lies 0.26 ± 0.05 V from that of the stack with no layer, for an unknown cause. So the zero of these shifts is unsure by about that much, and those from the blank were mostly more negative than the measured ones. This layer's mean shift is negative from the blank and positive from the stack with no layer, so the calculation doesn't show which way it moves a threshold.", "threshold_shift_of_all_cells_V": {"mean": -0.103, "standard_error": 0.074, "cells": 126, "mean_from_the_stack_with_no_layer": 0.166}, "r2SCAN": {"vacuum_step_hafnia_less_silica_eV": -0.73, "slab_gap_eV": 3.057, "highest_filled_state_shares": {"O": 0.95, "Si": 0.0, "Hf": 0.05, "Be": 0.0, "Nb": 0.0}, "lowest_empty_state_shares": {"O": 0.32, "Si": 0.02, "Hf": 0.01, "Be": 0.01, "Nb": 0.64}, "threshold_shift_V": -0.56, "largest_force_left_eV_per_angstrom": 0.099, "dopants": {"Be": {"effective_coordination_number": 3.22, "oxygen_bond_angstrom": 1.596, "share_of_its_oxygens_on_Si": 0.46, "share_of_its_oxygens_on_Hf": 0.46}, "Nb": {"effective_coordination_number": 4.57, "oxygen_bond_angstrom": 1.92, "share_of_its_oxygens_on_Si": 0.3, "share_of_its_oxygens_on_Hf": 0.65}}, "Si_O_Si_bridges": 42, "oxygens_on_one_Si": 12, "O_O_bonds": 0}, "structure_from_the_learned_potentials": {"cell_angstrom": [10.5, 10.5, 29.0], "elements": "O O O Si O Si Si Si Si O O O Si O O Si O O Si O Si O O Si O Si O Si O Si O O O O O Si O O Si O Si O O O O O O Si O O O O O O O Si O Si Si Si Si O Si O O O O O Si O O O O Hf O Hf Hf O O O O O O O O O Hf Hf O O O Hf O Hf O O O O Hf O Hf O O O Hf O Hf Hf O O O O Hf Hf Hf O Hf Hf O Hf O O O Hf Hf Hf O O O Hf O Hf O O O O O O O O Hf O O O O Be O Be O O Nb O O Be O Nb O Nb O O Nb Be O O O O", "tags": "1010011110010111110000110000100011111101010100100001000111101011010101002212212212222111212111222221221121112122122111121111221212211121211112221111111111111111111111", "positions_angstrom": [[2.906, 5.917, 10.09], [8.64, 5.703, 7.714], [2.368, 10.051, 9.631], [5.654, 4.928, 6.905], [6.681, 10.021, 9.014], [6.023, 0.963, 9.293], [0.545, 4.027, 12.165], [2.654, 4.251, 14.606], [1.775, 4.936, 9.43], [6.353, 4.644, 8.351], [8.553, 8.902, 7.596], [0.07, 2.408, 12.052], [1.719, 0.686, 8.695], [8.203, 1.402, 12.766], [7.582, 6.249, 11.965], [10.444, 9.013, 10.974], [4.603, 0.602, 9.928], [1.162, 1.686, 9.842], [2.967, 1.622, 6.126], [2.766, 3.223, 5.815], [8.082, 9.222, 9.094], [2.188, 3.916, 8.184], [6.634, 8.645, 12.214], [1.138, 1.305, 11.401], [8.873, 7.211, 5.567], [7.969, 4.474, 8.561], [9.904, 9.843, 5.555], [2.728, 4.519, 6.769], [9.632, 4.738, 12.435], [0.227, 0.651, 6.096], [0.451, 7.987, 6.937], [4.494, 1.259, 5.633], [6.871, 1.794, 10.4], [9.478, 9.728, 9.831], [8.445, 4.529, 10.081], [2.632, 7.506, 9.779], [0.109, 9.746, 15.24], [2.525, 1.658, 12.135], [8.563, 2.838, 6.173], [0.564, 10.331, 11.77], [8.208, 5.837, 6.144], [5.533, 1.743, 12.701], [2.876, 1.287, 7.72], [3.911, 10.066, 12.125], [8.455, 3.114, 7.787], [5.592, 3.574, 6.039], [1.698, 4.118, 15.948], [9.53, 8.482, 6.383], [0.432, 0.506, 7.712], [6.58, 5.996, 6.096], [1.726, 0.815, 5.434], [1.185, 8.029, 10.487], [4.114, 5.325, 7.03], [0.811, 6.047, 8.723], [7.326, 1.817, 5.758], [7.81, 7.794, 11.55], [2.448, 0.178, 14.532], [0.979, 0.54, 15.087], [3.748, 9.899, 10.527], [1.43, 6.865, 7.471], [6.979, 2.103, 12.023], [1.761, 5.754, 6.32], [8.19, 4.812, 11.66], [1.068, 4.234, 10.67], [8.563, 4.352, 5.488], [1.082, 6.868, 14.923], [5.712, 1.647, 7.872], [3.953, 8.303, 10.321], [5.797, 2.002, 6.301], [6.036, 7.696, 17.35], [2.737, 7.598, 8.101], [9.898, 2.016, 5.792], [8.119, 2.997, 21.752], [9.593, 9.996, 23.137], [1.415, 9.915, 18.049], [9.594, 2.996, 23.137], [1.755, 8.246, 22.034], [6.84, 8.498, 19.876], [0.389, 4.744, 23.505], [2.868, 6.496, 21.749], [3.641, 10.333, 17.146], [5.59, 6.498, 21.556], [8.448, 1.247, 23.566], [3.196, 4.746, 23.564], [8.117, 6.499, 21.753], [4.039, 8.659, 19.335], [5.353, 2.768, 19.456], [2.78, 8.37, 17.966], [0.388, 8.247, 23.508], [8.754, 1.47, 16.271], [5.588, 9.996, 21.556], [5.452, 9.97, 19.467], [3.661, 3.249, 18.274], [10.352, 6.464, 19.539], [0.342, 2.995, 21.549], [5.637, 1.246, 23.512], [2.871, 2.996, 21.749], [8.448, 8.248, 23.566], [4.342, 2.995, 23.139], [4.141, 1.089, 19.49], [7.006, 1.247, 22.041], [3.195, 1.247, 23.562], [6.226, 5.111, 16.698], [4.764, 10.224, 14.522], [7.007, 4.747, 22.039], [0.058, 1.755, 14.4], [7.589, 4.64, 18.142], [0.055, 9.877, 19.455], [0.339, 9.995, 21.55], [6.507, 4.505, 19.757], [0.34, 6.497, 21.55], [8.449, 4.749, 23.565], [7.83, 8.297, 18.156], [7.004, 8.248, 22.042], [1.758, 4.744, 22.034], [1.376, 1.252, 19.881], [2.362, 4.734, 17.953], [10.334, 2.917, 16.261], [5.754, 7.252, 14.687], [4.339, 9.996, 23.14], [1.396, 8.086, 19.776], [9.213, 9.832, 17.688], [0.997, 3.076, 18.022], [10.309, 3.004, 19.599], [1.756, 1.246, 22.033], [9.593, 6.497, 23.137], [9.369, 8.226, 19.628], [5.637, 4.745, 23.51], [9.03, 3.226, 17.887], [4.34, 6.495, 23.14], [5.592, 2.995, 21.555], [4.962, 8.54, 13.344], [9.554, 4.745, 15.682], [6.741, 10.236, 17.826], [3.195, 8.246, 23.562], [0.79, 6.374, 17.639], [0.388, 1.247, 23.505], [8.61, 6.374, 18.048], [1.501, 4.875, 19.802], [6.709, 1.262, 19.938], [2.544, 1.248, 18.163], [2.867, 9.996, 21.75], [8.117, 9.997, 21.753], [5.636, 8.246, 23.515], [3.303, 7.616, 13.282], [2.726, 7.15, 14.625], [9.002, 7.921, 16.078], [3.615, 9.8, 15.649], [9.323, 4.73, 19.856], [3.337, 8.175, 15.882], [5.118, 6.543, 16.26], [6.584, 2.631, 17.821], [3.548, 6.314, 17.692], [9.598, 9.356, 16.23], [7.707, 7.874, 9.92], [3.89, 1.186, 13.445], [3.519, 5.578, 14.945], [10.22, 6.471, 16.003], [1.3, 1.401, 16.426], [9.377, 8.215, 11.916], [7.964, 1.216, 17.91], [9.588, 1.718, 13.169], [9.322, 1.186, 19.373], [3.509, 2.854, 14.383], [1.624, 4.332, 13.309], [7.154, 3.711, 12.193]]}, "structure_after_r2SCAN": {"cell_angstrom": [10.5, 10.5, 29.0], "elements": "O O O Si O Si Si Si Si O O O Si O O Si O O Si O Si O O Si O Si O Si O Si O O O O O Si O O Si O Si O O O O O O Si O O O O O O O Si O Si Si Si Si O Si O O O O O Si O O O O Hf O Hf Hf O O O O O O O O O Hf Hf O O O Hf O Hf O O O O Hf O Hf O O O Hf O Hf Hf O O O O Hf Hf Hf O Hf Hf O Hf O O O Hf Hf Hf O O O Hf O Hf O O O O O O O O Hf O O O O Be O Be O O Nb O O Be O Nb O Nb O O Nb Be O O O O", "tags": "1010011110010111110000110000100011111101010100100001000111101011010101002212212212222111212111222221221121112122122111121111221212211121211112221111111111111111111111", "positions_angstrom": [[2.877, 5.875, 10.095], [8.64, 5.703, 7.714], [2.329, 10.011, 9.615], [5.654, 4.928, 6.905], [6.681, 10.021, 9.014], [5.972, 0.939, 9.286], [0.415, 3.922, 12.115], [2.422, 4.019, 14.613], [1.742, 4.908, 9.434], [6.353, 4.644, 8.351], [8.553, 8.902, 7.596], [-0.06, 2.309, 11.981], [1.719, 0.686, 8.695], [8.033, 1.275, 12.684], [7.504, 6.193, 11.927], [10.396, 8.944, 10.98], [4.559, 0.528, 9.901], [1.163, 1.657, 9.859], [2.967, 1.622, 6.126], [2.766, 3.223, 5.815], [8.082, 9.222, 9.094], [2.188, 3.916, 8.184], [6.536, 8.543, 12.247], [1.074, 1.23, 11.405], [8.873, 7.211, 5.567], [7.969, 4.474, 8.561], [9.904, 9.843, 5.555], [2.728, 4.519, 6.769], [9.53, 4.66, 12.422], [0.227, 0.651, 6.096], [0.451, 7.987, 6.937], [4.494, 1.259, 5.633], [6.724, 1.816, 10.409], [9.471, 9.7, 9.834], [8.396, 4.467, 10.091], [2.601, 7.463, 9.783], [-0.151, 9.465, 15.185], [2.432, 1.561, 12.178], [8.563, 2.838, 6.173], [0.488, 10.266, 11.785], [8.208, 5.837, 6.144], [5.383, 1.663, 12.758], [2.876, 1.287, 7.72], [3.844, 9.98, 12.118], [8.455, 3.114, 7.787], [5.592, 3.574, 6.039], [1.416, 3.894, 15.908], [9.53, 8.482, 6.383], [0.432, 0.506, 7.712], [6.58, 5.996, 6.096], [1.726, 0.815, 5.434], [1.153, 7.99, 10.493], [4.114, 5.325, 7.03], [0.811, 6.047, 8.723], [7.326, 1.817, 5.758], [7.727, 7.746, 11.539], [2.217, -0.054, 14.465], [0.724, 0.255, 14.997], [3.704, 9.843, 10.517], [1.43, 6.865, 7.471], [6.806, 2.052, 12.036], [1.761, 5.754, 6.32], [8.086, 4.741, 11.661], [0.985, 4.204, 10.647], [8.563, 4.352, 5.488], [0.864, 6.6, 14.773], [5.712, 1.647, 7.872], [3.926, 8.252, 10.32], [5.797, 2.002, 6.301], [5.529, 7.476, 17.346], [2.737, 7.598, 8.101], [9.898, 2.016, 5.792], [7.526, 2.658, 21.673], [9.0, 9.657, 23.057], [0.991, 9.614, 17.987], [9.001, 2.657, 23.057], [1.162, 7.907, 21.954], [6.315, 8.207, 19.794], [-0.205, 4.405, 23.425], [2.275, 6.157, 21.67], [3.281, 10.024, 17.16], [4.996, 6.159, 21.476], [7.854, 0.908, 23.486], [2.603, 4.407, 23.484], [7.524, 6.16, 21.673], [3.511, 8.329, 19.335], [4.887, 2.44, 19.39], [2.345, 8.054, 17.9], [-0.205, 7.908, 23.428], [8.388, 1.153, 16.145], [4.995, 9.657, 21.476], [4.934, 9.657, 19.345], [3.21, 2.953, 18.244], [9.819, 6.169, 19.44], [-0.251, 2.656, 21.469], [5.043, 0.907, 23.432], [2.277, 2.657, 21.669], [7.855, 7.909, 23.486], [3.749, 2.656, 23.06], [3.635, 0.784, 19.474], [6.412, 0.908, 21.961], [2.602, 0.908, 23.483], [5.812, 4.866, 16.678], [4.549, 10.017, 14.578], [6.414, 4.408, 21.959], [-0.188, 1.468, 14.297], [7.153, 4.331, 18.132], [-0.426, 9.559, 19.352], [-0.254, 9.656, 21.47], [6.005, 4.174, 19.707], [-0.253, 6.158, 21.471], [7.856, 4.41, 23.485], [7.351, 8.006, 18.122], [6.41, 7.909, 21.963], [1.164, 4.406, 21.954], [0.838, 0.94, 19.796], [1.927, 4.439, 17.922], [9.956, 2.598, 16.151], [5.496, 7.035, 14.672], [3.746, 9.657, 23.06], [0.858, 7.746, 19.668], [8.801, 9.45, 17.551], [0.568, 2.768, 17.924], [9.839, 2.719, 19.483], [1.163, 0.908, 21.953], [9.0, 6.158, 23.057], [8.849, 7.938, 19.601], [5.044, 4.407, 23.43], [8.613, 2.96, 17.734], [3.747, 6.156, 23.06], [4.998, 2.656, 21.475], [4.805, 8.36, 13.334], [9.29, 4.394, 15.458], [6.312, 9.948, 17.728], [2.602, 7.907, 23.482], [0.334, 6.044, 17.549], [-0.206, 0.908, 23.425], [8.111, 6.102, 17.988], [0.935, 4.522, 19.729], [6.182, 0.912, 19.862], [2.09, 0.944, 18.138], [2.274, 9.658, 21.67], [7.523, 9.658, 21.673], [5.042, 7.907, 23.435], [3.129, 7.477, 13.207], [2.482, 6.952, 14.514], [8.78, 7.533, 15.876], [3.332, 9.532, 15.643], [8.778, 4.409, 19.746], [3.019, 7.924, 15.814], [4.731, 6.288, 16.193], [6.161, 2.334, 17.753], [3.101, 6.014, 17.616], [9.301, 8.992, 16.119], [7.662, 7.878, 9.911], [3.752, 1.014, 13.508], [3.275, 5.366, 14.87], [9.983, 6.118, 15.799], [0.99, 1.131, 16.338], [9.302, 8.156, 11.897], [7.522, 0.924, 17.752], [9.435, 1.538, 13.032], [8.828, 0.885, 19.218], [3.311, 2.635, 14.477], [1.49, 4.123, 13.27], [7.045, 3.655, 12.217]]}, "run_times": ["melt and quench of 2 cells with the learned potential PET-MAD, 64 runs (166 atoms): 3,505 to 8,430 s each on 4 vCPUs (AMD EPYC).", "r²SCAN relaxation, 128 runs (166 atoms): 115 to 928 s each on 16 vCPUs (AMD EPYC, Intel Xeon).", "HSE06 single point, 4 runs (166 atoms): 408 to 660 s each on 16 vCPUs (AMD EPYC, Intel Xeon)."]}